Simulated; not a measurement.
{"material": "Ti(0001) on NiSi₂(111) (fluorite structure)", "family": "metal films on ceramics with which they would react", "design": {"metal": "Ti(0001)", "substrate": "NiSi2(111)"}, "interface": "Ti(0001) on NiSi₂(111) (fluorite structure)", "metal_structure": "hcp", "model": "A clean film on a clean face, at 0 K. It is strained to a common cell with at least six of its atoms to a layer, and never to a smaller one or a multiple of that, even where the two lattices match, so it usually meets the face at many different sites. The work of adhesion is the work to part them, or twice the metal's surface energy if that is less. The contact angle follows from it by the Young–Dupré equation.", "method": "r²SCAN+rVV10 with PAW at 450 eV, in the DFT code. The learned potential PET-MAD searched for the face's reconstruction and the film's placing, and DFT relaxed the lowest that it found, with the ceramic's lower half held and the film's outer layers rigid. There is no dipole correction. Each material's crystal and surface energy, and an insulator's band edges, were calculated once beforehand, and aren't among this design's timed runs.", "check_against_measurements": {"summary": "This method failed its check. On 45 pairs that would react, changes in the work of adhesion were 1.3 J/m² from those of liquid drops, mostly read at second hand, where 0.45 was allowed and predicting none gives 0.94. Under half of the large changes had the right sign. The drops' works were divided by 0.78, for temperature. A real drop lies on the products of its reaction, while this film lies on the unreacted crystal. The angle was not scored, and the height and any barrier are unchecked.", "properties": {}}, "caution": "Some of these results are doubtful; see the notes after them.", "work_of_adhesion_J_per_m2": 3.89, "work_to_part_J_per_m2": 3.89, "work_to_part_before_sides_relax_J_per_m2": 4.87, "work_to_part_by_PET_MAD_J_per_m2": 3.62, "given_back_as_sides_relax_J_per_m2": {"film": 0.66, "ceramic": 0.32}, "contact_angle_degrees": 52, "metal_surface_energy_J_per_m2": 2.4, "ceramic_surface_energy_mean_of_both_faces_J_per_m2": 1.33, "first_layer_above_highest_ceramic_atom_angstrom": 1.68, "first_layer_to_nearest_ceramic_atom": {"Ti–Si": {"least_angstrom": 2.45, "mean_angstrom": 2.56, "film_atoms": 12, "film_atoms_near_the_least": 12, "near_means_within_angstrom": 0.35}, "Ti–Ni": {"least_angstrom": 2.72, "mean_angstrom": 3.01, "film_atoms": 12, "film_atoms_near_the_least": 10, "near_means_within_angstrom": 0.35}}, "in_the_top_angstrom_of_a_cell_of_the_bare_face": "1 Si and 1 Ni", "area_angstrom2": 87.6, "film_principal_strains": [-0.0084, -0.0084], "angle_as_laid_between_film_shortest_in_plane_bond_and_face_shortest_repeat_degrees": 10.9, "k_mesh": [3, 3, 1], "crystals": ["NiSi₂ is indexed in Fm-3m, with a = 5.376 Å, as DFT relaxed it. It started from the Crystallography Open Database's entry 1537763, which PET-MAD relaxed first."], "structure_relaxed_by_PET_MAD": {"cell_angstrom": [[-9.504, 3.292, 0.0], [-7.603, -6.584, 0.0], [0.0, 0.0, 27.633]], "elements": ["Si", "Si", "Si", "Si", "Si", "Si", "Si", "Ni", "Ni", "Ni", "Ni", "Ni", "Ni", "Ni", "Si", "Si", "Si", "Si", "Si", "Si", "Si", "Si", "Si", "Si", "Si", "Si", "Si", "Si", "Ni", "Ni", "Ni", "Ni", "Ni", "Ni", "Ni", "Si", "Si", "Si", "Si", "Si", "Si", "Si", "Si", "Si", "Si", "Si", "Si", "Si", "Si", "Ni", "Ni", "Ni", "Ni", "Ni", "Ni", "Ni", "Si", "Si", "Si", "Si", "Si", "Si", "Si", "Ti", "Ti", "Ti", "Ti", "Ti", "Ti", "Ti", "Ti", "Ti", "Ti", "Ti", "Ti", "Ti", "Ti", "Ti", "Ti", "Ti", "Ti", "Ti", "Ti", "Ti", "Ti", "Ti", "Ti", "Ti", "Ti", "Ti", "Ti", "Ti", "Ti", "Ti", "Ti", "Ti", "Ti", "Ti", "Ti", "Ti", "Ti", "Ti", "Ti", "Ti", "Ti", "Ti", "Ti", "Ti", "Ti", "Ti", "Ti"], "positions_angstrom": [[-9.514, -1.103, 5.5], [-7.613, 2.19, 5.5], [-5.712, -1.102, 5.5], [-11.415, -4.395, 5.5], [-1.911, -1.102, 5.5], [-7.613, -4.395, 5.5], [-13.316, -1.103, 5.5], [-11.411, -2.198, 6.205], [-9.51, 1.094, 6.205], [-7.61, -2.198, 6.205], [-5.709, 1.094, 6.205], [-3.808, -2.198, 6.205], [-9.51, -5.49, 6.205], [-15.213, -2.198, 6.205], [-13.312, -3.295, 6.907], [-11.411, -0.003, 6.907], [-9.51, -3.295, 6.907], [-7.609, -0.003, 6.907], [-5.708, -3.295, 6.907], [-3.808, -0.003, 6.907], [-0.006, -0.003, 6.907], [-11.407, -2.196, 8.491], [-9.506, 1.096, 8.491], [-7.606, -2.196, 8.491], [-5.705, 1.096, 8.491], [-3.804, -2.196, 8.491], [-9.506, -5.489, 8.491], [-15.209, -2.196, 8.491], [-13.306, -3.292, 9.264], [-11.405, -0.0, 9.264], [-9.504, -3.292, 9.264], [-7.603, -0.0, 9.264], [-5.702, -3.292, 9.264], [-3.802, -0.0, 9.264], [0.0, 0.0, 9.264], [-9.517, -1.089, 10.085], [-7.596, 2.188, 10.095], [-5.719, -1.103, 10.082], [-11.403, -4.391, 9.935], [-1.899, -1.1, 10.015], [-7.594, -4.398, 10.044], [-13.296, -1.086, 10.078], [-13.285, -3.273, 11.599], [-11.395, 0.028, 11.588], [-9.479, -3.288, 11.585], [-7.638, -0.008, 11.605], [-5.68, -3.296, 11.604], [-3.834, -0.014, 11.566], [0.039, -0.027, 11.628], [-9.572, -1.065, 12.413], [-7.555, 2.162, 12.488], [-5.785, -1.145, 12.431], [-11.379, -4.393, 12.167], [-1.914, -1.076, 12.294], [-7.532, -4.444, 12.375], [-13.252, -1.024, 12.421], [-11.416, -2.334, 13.195], [-9.589, 1.365, 13.401], [-7.838, -2.384, 13.278], [-5.506, 1.081, 13.182], [-3.825, -1.977, 13.19], [-9.511, -5.442, 13.086], [-15.06, -2.199, 13.065], [-9.481, 0.972, 15.828], [-11.662, 0.01, 14.454], [-13.292, -2.172, 15.125], [-14.301, 2.715, 15.2], [-15.177, -0.011, 14.506], [-16.17, -3.109, 15.096], [-17.092, 3.136, 14.281], [-17.892, -0.895, 15.168], [-11.406, 2.81, 15.055], [-19.328, 1.465, 15.168], [-20.712, -1.233, 14.919], [-15.842, 5.091, 15.421], [-9.746, 2.842, 17.576], [-12.49, 2.024, 17.466], [-13.626, -0.42, 17.164], [-14.372, 4.29, 17.53], [-15.563, 1.478, 17.248], [-16.197, -1.194, 17.312], [-17.144, 3.674, 17.459], [-18.306, 1.058, 17.557], [-19.244, -1.791, 17.392], [-10.915, -0.285, 17.464], [-21.123, 0.394, 17.339], [-14.518, -3.342, 17.517], [-9.401, 0.983, 19.82], [-12.252, 0.434, 19.82], [-13.202, -2.309, 19.82], [-14.153, 2.629, 19.82], [-15.103, -0.115, 19.82], [-16.053, -2.858, 19.82], [-17.004, 2.08, 19.82], [-17.954, -0.663, 19.82], [-11.302, 3.178, 19.82], [-19.855, 1.532, 19.82], [-20.805, -1.212, 19.82], [-16.053, 4.824, 19.82], [-9.718, 2.629, 22.133], [-12.569, 2.08, 22.133], [-13.519, -0.663, 22.133], [-14.469, 4.275, 22.133], [-15.42, 1.532, 22.133], [-16.37, -1.212, 22.133], [-17.321, 3.726, 22.133], [-18.271, 0.983, 22.133], [-19.221, -1.761, 22.133], [-10.668, -0.115, 22.133], [-21.122, 0.434, 22.133], [-14.469, -3.407, 22.133]]}, "structure_relaxed_by_DFT": {"cell_angstrom": [[-9.504, 3.292, 0.0], [-7.603, -6.584, 0.0], [0.0, 0.0, 27.633]], "elements": ["Si", "Si", "Si", "Si", "Si", "Si", "Si", "Ni", "Ni", "Ni", "Ni", "Ni", "Ni", "Ni", "Si", "Si", "Si", "Si", "Si", "Si", "Si", "Si", "Si", "Si", "Si", "Si", "Si", "Si", "Ni", "Ni", "Ni", "Ni", "Ni", "Ni", "Ni", "Si", "Si", "Si", "Si", "Si", "Si", "Si", "Si", "Si", "Si", "Si", "Si", "Si", "Si", "Ni", "Ni", "Ni", "Ni", "Ni", "Ni", "Ni", "Si", "Si", "Si", "Si", "Si", "Si", "Si", "Ti", "Ti", "Ti", "Ti", "Ti", "Ti", "Ti", "Ti", "Ti", "Ti", "Ti", "Ti", "Ti", "Ti", "Ti", "Ti", "Ti", "Ti", "Ti", "Ti", "Ti", "Ti", "Ti", "Ti", "Ti", "Ti", "Ti", "Ti", "Ti", "Ti", "Ti", "Ti", "Ti", "Ti", "Ti", "Ti", "Ti", "Ti", "Ti", "Ti", "Ti", "Ti", "Ti", "Ti", "Ti", "Ti", "Ti", "Ti"], "positions_angstrom": [[-9.514, -1.103, 5.5], [-7.613, 2.19, 5.5], [-5.712, -1.102, 5.5], [-11.415, -4.395, 5.5], [-1.911, -1.102, 5.5], [-7.613, -4.395, 5.5], [-13.316, -1.103, 5.5], [-11.411, -2.198, 6.205], [-9.51, 1.094, 6.205], [-7.61, -2.198, 6.205], [-5.709, 1.094, 6.205], [-3.808, -2.198, 6.205], [-9.51, -5.49, 6.205], [-15.213, -2.198, 6.205], [-13.312, -3.295, 6.907], [-11.411, -0.003, 6.907], [-9.51, -3.295, 6.907], [-7.609, -0.003, 6.907], [-5.708, -3.295, 6.907], [-3.808, -0.003, 6.907], [-0.006, -0.003, 6.907], [-11.407, -2.196, 8.491], [-9.506, 1.096, 8.491], [-7.606, -2.196, 8.491], [-5.705, 1.096, 8.491], [-3.804, -2.196, 8.491], [-9.506, -5.489, 8.491], [-15.209, -2.196, 8.491], [-13.306, -3.292, 9.264], [-11.405, 0.0, 9.264], [-9.504, -3.292, 9.264], [-7.603, 0.0, 9.264], [-5.702, -3.292, 9.264], [-3.802, 0.0, 9.264], [0.0, 0.0, 9.264], [-9.523, -1.096, 10.1], [-7.596, 2.187, 10.112], [-5.72, -1.114, 10.1], [-11.4, -4.389, 9.97], [-1.896, -1.102, 10.039], [-7.586, -4.4, 10.091], [-13.292, -1.087, 10.111], [-13.27, -3.288, 11.599], [-11.393, 0.016, 11.584], [-9.463, -3.319, 11.596], [-7.654, -0.024, 11.597], [-5.681, -3.317, 11.6], [-3.828, -0.033, 11.565], [0.03, -0.051, 11.625], [-9.577, -1.093, 12.397], [-7.557, 2.141, 12.441], [-5.813, -1.175, 12.422], [-11.367, -4.416, 12.183], [-1.912, -1.093, 12.296], [-7.498, -4.484, 12.411], [-13.245, -1.033, 12.441], [-11.422, -2.387, 13.252], [-9.588, 1.256, 13.336], [-7.807, -2.387, 13.246], [-5.488, 1.031, 13.155], [-3.844, -1.95, 13.223], [-9.479, -5.447, 13.13], [-15.009, -2.242, 13.114], [-9.466, 1.058, 15.788], [-11.711, -0.024, 14.446], [-13.327, -2.154, 15.201], [-14.32, 2.713, 15.257], [-15.207, -0.006, 14.572], [-16.326, -2.966, 15.082], [-17.055, 3.109, 14.294], [-17.93, -0.755, 15.25], [-11.511, 2.716, 15.006], [-19.3, 1.588, 15.136], [-20.734, -1.269, 14.911], [-15.993, 5.238, 15.246], [-9.781, 2.907, 17.542], [-12.497, 2.1, 17.463], [-13.619, -0.347, 17.154], [-14.456, 4.466, 17.424], [-15.596, 1.494, 17.26], [-16.216, -1.151, 17.297], [-17.132, 3.737, 17.407], [-18.305, 1.142, 17.511], [-19.321, -1.791, 17.365], [-10.891, -0.218, 17.456], [-21.01, 0.428, 17.277], [-14.605, -3.338, 17.476], [-9.429, 1.045, 19.772], [-12.28, 0.496, 19.772], [-13.23, -2.247, 19.772], [-14.181, 2.691, 19.772], [-15.131, -0.052, 19.772], [-16.081, -2.796, 19.772], [-17.032, 2.142, 19.772], [-17.982, -0.601, 19.772], [-11.329, 3.24, 19.772], [-19.883, 1.594, 19.772], [-20.833, -1.15, 19.772], [-16.081, 4.886, 19.772], [-9.745, 2.691, 22.086], [-12.596, 2.142, 22.086], [-13.547, -0.601, 22.086], [-14.497, 4.337, 22.086], [-15.448, 1.594, 22.086], [-16.398, -1.15, 22.086], [-17.348, 3.788, 22.086], [-18.299, 1.045, 22.086], [-19.249, -1.699, 22.086], [-10.696, -0.052, 22.086], [-21.15, 0.496, 22.086], [-14.497, -3.345, 22.086]]}, "notes_on_the_results": {"warnings": ["The ceramic's top, from which the height is taken, is at its highest Si, and 0.30 Å above the bare face's. Of the atoms in its outer 1 Å, 5 of 7 Si have risen by 0.12 to 0.30 Å, 2 of 7 Ni have risen by 0.11 Å and 1 of 7 Ni has sunk by 0.15 Å. The rest have kept their heights within 0.1 Å.", "The ceramic itself would cleave for less than the work of adhesion, at 2.67 J/m².", "By PET-MAD's energies of known phases, these two would react, by 0.64 eV an atom. This is their contact before any new phase has grown."]}, "run_times": ["search of a film's placings with PET-MAD (111 atoms): 95 s on 16 vCPUs (Intel Xeon).", "r²SCAN+rVV10 relaxation of a slab, 5 runs (48 to 111 atoms): 32 to 1,036 s each on 16 vCPUs (Intel Xeon)."]}